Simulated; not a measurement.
{"formula": "Al", "space_group": "Fm-3m", "property": "the elastic constants, and the bulk, shear and Young's moduli", "method": {"name": "small strains, starting from the crystal as relaxed in PBEsol", "program": "our DFT code", "run_in": "PBEsol", "as_run": ["Our DFT code strained the relaxed crystal, in PBEsol."], "in_general": "The cell is strained slightly along each independent direction, its atoms are relaxed, and the elastic constants are read from the stresses, in the ground state's own method and magnetic order. The moduli are Hill's means for a dense polycrystal at 0 K. They say how a perfect crystal gives at first, and nothing of when it yields or breaks. Our DFT code, VASP or ABINIT gives the forces and stresses, and our own scripts fit the constants to them. Outside our DFT code they also relax the atoms, and they correct VASP's stress for its cutoff."}, "notes": ["Our DFT code strained the relaxed crystal, in PBEsol."], "structure": {"cell": {"a": 4.015}, "sites": [["Al", "4a", 0, 0, 0]], "relaxed_in": "PBEsol", "starting_structure": "a measured one from the Crystallography Open Database"}, "values": {"bulk_modulus_in_GPa": 83, "shear_modulus_in_GPa": 33, "Young's_modulus_in_GPa": 88}, "notes_on_the_results": {"notes": ["Elastic constants in GPa (atoms relaxed under strains of about 2%): C₁₁ = 121, C₁₂ = 64.5, C₄₄ = 36.9.", "A polycrystal, by Hill's mean: bulk modulus 83.2 GPa, shear modulus 33.1 GPa, Young's modulus 87.7 GPa, Poisson's ratio 0.32."]}, "run_times": {"this_calculation": ["Our DFT code, PBEsol relaxation in a fixed cell for the elastic constants, 2 runs (1 atom, 29×29×29 k-mesh, 1 step): 5 s each on 4 vCPUs (AMD EPYC)."]}}